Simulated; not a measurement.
{"formula": "K3MnN3", "space_group": "C2/m", "property": "electric field gradients and quadrupole couplings", "method": {"name": "r²SCAN", "program": "dft", "known_error": "In our tests on 74 crystals, 83 quadrupole couplings of various elements lay typically 10% from the measured ones, and within 25% four times in five, though small ones can be far off."}, "notes": ["The gradients are for atoms at rest. Vzz is the tensor's principal value of largest size. A coupling is the size of eQVzz/h, for the isotope's tabulated quadrupole moment Q (Stone, IAEA, INDC(NDS)-0833, 2021). A site's number counts its element's sites in the structure's order.", "The remaining notes are on the crystal's structure and ground state.", "The gap in r²SCAN is typically 20 to 30% too narrow, by our tests."], "caution": "Some of these results are doubtful; see the notes after them.", "values": {"sites": {"K1": {"Vzz_1e21_V_per_m2": 1.05, "asymmetry": 0.37, "isotope": "39K", "quadrupole_coupling_size_MHz": 1.53, "highest_NQR_line_MHz": 0.781}, "K2": {"Vzz_1e21_V_per_m2": 1.78, "asymmetry": 0.95, "isotope": "39K", "quadrupole_coupling_size_MHz": 2.6, "highest_NQR_line_MHz": 1.48}, "K3": {"Vzz_1e21_V_per_m2": -3.2, "asymmetry": 0.83, "isotope": "39K", "quadrupole_coupling_size_MHz": 4.67, "highest_NQR_line_MHz": 2.59}, "Mn": {"Vzz_1e21_V_per_m2": 5.23, "asymmetry": 0.44, "Vzz_axis": "along b", "isotope": "55Mn", "quadrupole_coupling_size_MHz": 41.7, "highest_NQR_line_MHz": 12.1}, "N1": {"Vzz_1e21_V_per_m2": 4.03, "asymmetry": 0.01, "isotope": "14N", "quadrupole_coupling_size_MHz": 1.99, "highest_NQR_line_MHz": 1.5}, "N2": {"Vzz_1e21_V_per_m2": 3.09, "asymmetry": 0.33, "isotope": "14N", "quadrupole_coupling_size_MHz": 1.53, "highest_NQR_line_MHz": 1.27}}}, "structure": {"cell": {"a": 7.202, "b": 11.054, "c": 6.415, "beta": 104.59}, "sites": [["K", "4g", 0, 0.1776, 0], ["K", "4h", 0, 0.2723, 0.5], ["K", "4i", 0.381, 0, 0.1534], ["Mn", "4i", 0.1533, 0, 0.6375], ["N", "4i", 0.0933, 0, 0.3415], ["N", "8j", 0.2324, 0.3768, 0.2516]], "relaxed_in": "r²SCAN", "starting_structure": "a guess, made by putting other elements into another crystal's structure, and relaxing or resizing it with learned potentials"}, "ground_state": {"method": "r²SCAN", "program": "dft", "energy_above_hull_meV_per_atom": 0, "magnetic_order": "none"}, "notes_on_the_results": {"notes": ["By Löwdin's projections, Mn's d orbitals hold 5.52 electrons, and dxy + dx²−y² − (dxz + dyz)/2 − dz² is +0.27, with z along the axis of Vzz. These counts move charge from anions to cations, so they compare only between sites with like neighbours, and to about 0.03 electron. A positive imbalance makes Vzz more positive, but uneven p orbitals, which aren't counted, often outweigh it.", "Where the asymmetry is near 1, Vzz's sign and axis say little."]}, "run_times": {"this_property": ["r²SCAN single point with electric field gradients (14 atoms, 160 k-points): 28 s on 4 vCPUs (Intel Xeon).", "r²SCAN single point (14 atoms, 160 k-points): 40 s on 4 vCPUs (Intel Xeon).", "Together these used 4.5 vCPU-minutes."]}}